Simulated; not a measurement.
{"material": "amorphous SiO₂/largely crystalline HfO₂ with an oxide layer of 50% In and 50% Mo", "family": "dipole layers between amorphous silica and largely crystalline hafnia", "design": {"dopant": "Mo", "codopant": "In", "share": 50}, "added_cations_1e14_per_cm2": {"In": 3.63, "Mo": 3.63}, "method": "Learned potentials made this structure. NEP89 quenched the two films, and PET-MAD relaxed them, and then, with every mass set to 25 u, melted the middle of the stack at 5000 K, held it at 3200 K for 4.5 ps, cooled it to 1400 K in 9 ps and then to 100 K, and relaxed it. r²SCAN at 500 eV (PAW, Γ point, dipole correction) then relaxed it for up to 12 steps, towards 0.12 eV/Å. Atoms tagged 0 stayed where the potentials put them, and those tagged 2 moved as one body. The undoped stacks' and crystalline oxides' values were calculated beforehand in the DFT code, with the same PAW files. A threshold shift is the vacuum step of a blank, which is the same stack with a layer of HfO₂, less this stack's.", "check_against_measurements": "This method missed its check: for six elements, differences between mean shifts were 0.32 V off, where 0.25 was allowed and predicting no change gives 0.44. That supports a large change's direction, and not its size. The other quantities are unchecked. No measured shift was compared for In. No measured shift was compared for Mo.", "limits": "There is no silicon channel, gate metal or fixed charge, and the layer was put at the interface by hand. The potentials have no explicit long-range electrostatics. PET-MAD's energies favour large dipoles more than r²SCAN's do, so it probably exaggerates differences between layers. The slab's free faces can set its gap. The melt's height is fixed by an assumed volume for each oxide, which the added thickness mostly repeats.", "note": "This is one small glass. Its step scatters from glass to glass by 0.6 to 1.2 V, depending on the layer, so only the mean of many is a prediction. A state's shares are as the DFT code divides it among the atoms, and another division would give other shares.", "zero_of_the_shifts": "The blank only adds HfO₂ to HfO₂, which should shift nothing, yet its vacuum step lies 0.26 ± 0.05 V from that of the stack with no layer, for an unknown cause. So the zero of these shifts is unsure by about that much, and those from the blank were mostly more negative than the measured ones. This layer's mean shift is negative from the blank and positive from the stack with no layer, so the calculation doesn't show which way it moves a threshold.", "threshold_shift_of_all_cells_V": {"mean": -0.236, "standard_error": 0.079, "cells": 126, "mean_from_the_stack_with_no_layer": 0.022}, "r2SCAN": {"vacuum_step_hafnia_less_silica_eV": -1.59, "slab_gap_eV": 2.632, "highest_filled_state_shares": {"O": 0.95, "Si": 0.0, "Hf": 0.05, "Mo": 0.0, "In": 0.0}, "lowest_empty_state_shares": {"O": 0.41, "Si": 0.0, "Hf": 0.01, "Mo": 0.42, "In": 0.16}, "threshold_shift_V": 0.674, "largest_force_left_eV_per_angstrom": 0.11, "dopants": {"In": {"effective_coordination_number": 4.09, "oxygen_bond_angstrom": 2.072, "share_of_its_oxygens_on_Si": 0.29, "share_of_its_oxygens_on_Hf": 0.24}, "Mo": {"effective_coordination_number": 3.89, "oxygen_bond_angstrom": 1.772, "share_of_its_oxygens_on_Si": 0.06, "share_of_its_oxygens_on_Hf": 0.31}}, "Si_O_Si_bridges": 45, "oxygens_on_one_Si": 6, "O_O_bonds": 0}, "structure_from_the_learned_potentials": {"cell_angstrom": [10.5, 10.5, 31.0], "elements": "O O O O O O O O O O Si O O Si O Si O Si Si Si O O Si O Si Si O O O O O O O O O Si Si Si Si O O O O Si Si Si Si O O O O O O Si O Si Si Si O Si Si O O O Si O O O O O O O O O Hf O O Hf O O O O Hf Hf O Hf Hf O O O O O O O Hf Hf Hf O O O Hf O O O O Hf O O O O O Hf Hf O O O O Hf O O O Hf Hf O O Hf Hf O O O Hf O Hf O O Hf Hf O Hf O Hf O O O Mo O Mo In O O O O Mo O O Mo O O O O O O O O O In In O In O", "tags": "11111101011001100110110011000111111010000000110010101101010001010100000021221212222211112112111112211221111222121222221121212211222221111121221111111111111111111111111111", "positions_angstrom": [[4.611, 0.483, 13.314], [4.542, 5.603, 10.997], [8.97, 9.916, 11.129], [0.818, 0.721, 10.862], [9.604, 4.273, 11.158], [9.68, 3.816, 13.83], [4.453, 9.65, 7.236], [6.974, 9.664, 13.097], [8.537, 1.467, 6.788], [8.988, 6.877, 11.171], [2.162, 8.74, 12.399], [7.376, 3.233, 5.474], [0.946, 4.693, 7.476], [4.049, 0.458, 11.785], [5.46, 0.173, 10.998], [6.876, 3.673, 9.398], [5.668, 2.308, 7.0], [3.981, 7.283, 13.973], [1.635, 2.171, 10.874], [7.638, 4.477, 6.516], [7.35, 4.904, 10.276], [6.981, 2.124, 9.926], [7.037, 1.801, 6.26], [3.736, 7.984, 9.295], [8.54, 9.742, 12.712], [10.192, 10.271, 10.083], [4.227, 7.091, 6.888], [0.634, 2.072, 7.068], [2.06, 8.692, 7.37], [7.406, 8.511, 17.293], [7.045, 3.42, 15.729], [9.331, 8.329, 13.233], [4.883, 8.567, 14.296], [1.157, 3.209, 12.073], [0.827, 8.228, 11.627], [10.15, 5.696, 7.5], [10.136, 7.291, 12.223], [1.544, 3.213, 7.806], [5.978, 0.838, 9.647], [6.539, 0.26, 5.883], [0.088, 8.867, 9.202], [5.784, 6.479, 8.865], [7.687, 3.846, 8.014], [4.573, 2.698, 8.125], [5.657, 6.042, 12.174], [4.846, 6.976, 10.084], [0.469, 8.68, 7.62], [9.09, 5.178, 6.375], [5.786, 7.524, 11.36], [5.279, 3.87, 9.04], [3.155, 6.917, 15.351], [10.352, 9.984, 6.844], [3.155, 1.762, 11.365], [5.676, 9.981, 14.06], [9.738, 0.863, 8.975], [10.488, 4.266, 12.513], [5.798, 6.813, 7.258], [8.852, 5.468, 10.405], [4.536, 1.378, 9.081], [9.944, 0.983, 7.374], [3.575, 8.362, 7.706], [7.024, 5.322, 12.64], [6.461, 5.6, 6.429], [9.194, 0.418, 13.598], [6.073, 9.755, 7.099], [3.003, 7.396, 12.716], [9.519, 5.755, 8.993], [6.605, 8.215, 6.947], [3.15, 3.108, 7.465], [6.627, 10.364, 8.515], [1.504, 2.949, 9.393], [10.481, 7.232, 7.103], [4.683, 1.386, 23.708], [9.791, 6.628, 17.957], [1.181, 8.107, 25.098], [1.178, 9.361, 23.515], [8.237, 0.018, 19.907], [6.43, 5.522, 23.997], [10.303, 1.164, 17.958], [1.183, 6.635, 23.71], [6.429, 4.148, 25.468], [8.177, 9.363, 23.515], [9.93, 5.524, 23.998], [4.682, 2.855, 25.099], [5.404, 6.49, 17.098], [1.137, 3.869, 21.399], [9.934, 1.228, 20.157], [9.959, 5.279, 21.873], [8.18, 6.638, 23.708], [2.81, 1.101, 18.025], [4.67, 2.268, 19.958], [1.184, 4.109, 23.518], [8.11, 7.734, 19.886], [6.378, 7.942, 21.651], [2.943, 6.537, 20.224], [1.19, 9.092, 21.411], [2.852, 1.336, 20.168], [2.932, 1.708, 25.525], [2.93, 4.148, 25.476], [1.166, 10.496, 20.002], [8.215, 3.877, 21.384], [9.926, 1.709, 25.525], [2.932, 6.959, 25.526], [6.498, 2.751, 21.604], [8.208, 5.29, 19.976], [6.404, 6.454, 20.247], [1.145, 7.64, 19.972], [6.43, 9.399, 25.473], [8.181, 1.391, 23.699], [4.681, 6.637, 23.706], [1.193, 2.522, 19.716], [9.928, 0.273, 23.998], [4.686, 3.773, 21.409], [6.429, 6.956, 25.524], [9.93, 6.959, 25.524], [4.687, 9.362, 23.513], [4.678, 4.11, 23.517], [2.93, 0.273, 23.998], [3.007, 8.033, 21.609], [9.94, 2.713, 21.597], [1.18, 1.386, 23.715], [4.753, 9.125, 21.266], [4.682, 8.107, 25.097], [9.909, 0.026, 21.859], [2.931, 9.4, 25.466], [8.18, 2.857, 25.094], [6.54, 1.306, 20.137], [6.412, 0.017, 21.813], [8.181, 4.115, 23.512], [6.435, 1.706, 25.522], [8.18, 8.107, 25.099], [9.929, 4.15, 25.469], [6.433, 0.27, 23.997], [2.774, 5.28, 21.825], [2.855, 2.758, 21.639], [9.83, 6.633, 20.286], [8.144, 9.148, 21.396], [3.995, 8.922, 17.25], [1.18, 2.858, 25.102], [3.114, 0.033, 21.723], [2.931, 5.52, 24.002], [9.926, 9.4, 25.47], [9.882, 8.036, 21.719], [4.641, 5.193, 20.033], [8.788, 7.609, 16.732], [1.532, 3.467, 16.905], [7.451, 3.167, 17.461], [0.379, 4.798, 17.878], [0.302, 5.901, 12.784], [6.446, 5.25, 21.869], [1.856, 9.386, 13.824], [0.952, 5.162, 19.794], [3.86, 7.178, 17.03], [6.703, 1.504, 17.928], [9.916, 8.777, 16.072], [1.33, 1.7, 17.25], [4.919, 6.035, 13.636], [1.301, 0.993, 15.658], [5.22, 10.244, 19.51], [3.088, 9.688, 11.495], [8.243, 2.552, 19.712], [6.093, 0.044, 15.496], [4.679, 7.633, 19.74], [9.166, 3.737, 17.383], [2.68, 6.316, 18.083], [7.898, 4.649, 14.301], [0.193, 10.1, 14.589], [6.514, 4.332, 18.237], [5.76, 10.111, 17.433], [8.31, 6.42, 15.53]]}, "structure_after_r2SCAN": {"cell_angstrom": [10.5, 10.5, 31.0], "elements": "O O O O O O O O O O Si O O Si O Si O Si Si Si O O Si O Si Si O O O O O O O O O Si Si Si Si O O O O Si Si Si Si O O O O O O Si O Si Si Si O Si Si O O O Si O O O O O O O O O Hf O O Hf O O O O Hf Hf O Hf Hf O O O O O O O Hf Hf Hf O O O Hf O O O O Hf O O O O O Hf Hf O O O O Hf O O O Hf Hf O O Hf Hf O O O Hf O Hf O O Hf Hf O Hf O Hf O O O Mo O Mo In O O O O Mo O O Mo O O O O O O O O O In In O In O", "tags": "11111101011001100110110011000111111010000000110010101101010001010100000021221212222211112112111112211221111222121222221121212211222221111121221111111111111111111111111111", "positions_angstrom": [[4.65, 0.583, 13.322], [4.564, 5.671, 11.053], [8.983, 9.93, 11.128], [0.833, 0.72, 10.858], [9.617, 4.297, 11.174], [9.706, 3.884, 13.855], [4.453, 9.65, 7.236], [7.014, 9.758, 13.145], [8.537, 1.467, 6.788], [9.023, 6.898, 11.157], [2.16, 8.824, 12.477], [7.376, 3.233, 5.474], [0.946, 4.693, 7.476], [4.072, 0.494, 11.8], [5.472, 0.186, 11.007], [6.876, 3.673, 9.398], [5.668, 2.308, 7.0], [4.048, 7.42, 14.074], [1.636, 2.178, 10.872], [7.638, 4.477, 6.516], [7.361, 4.893, 10.291], [6.981, 2.123, 9.921], [7.037, 1.801, 6.26], [3.736, 7.984, 9.295], [8.575, 9.781, 12.72], [10.199, 10.274, 10.08], [4.227, 7.091, 6.888], [0.634, 2.072, 7.068], [2.06, 8.692, 7.37], [7.491, 8.819, 17.336], [7.267, 3.692, 15.864], [9.308, 8.353, 13.226], [4.94, 8.715, 14.377], [1.158, 3.216, 12.076], [0.851, 8.283, 11.681], [10.15, 5.696, 7.5], [10.143, 7.334, 12.23], [1.544, 3.213, 7.806], [5.978, 0.838, 9.647], [6.539, 0.26, 5.883], [0.088, 8.867, 9.202], [5.784, 6.479, 8.865], [7.687, 3.846, 8.014], [4.573, 2.698, 8.125], [5.692, 6.156, 12.203], [4.866, 7.008, 10.086], [0.469, 8.68, 7.62], [9.09, 5.178, 6.375], [5.809, 7.605, 11.338], [5.279, 3.87, 9.04], [3.295, 7.067, 15.495], [10.352, 9.984, 6.844], [3.158, 1.778, 11.366], [5.73, 10.126, 14.101], [9.738, 0.863, 8.975], [10.507, 4.301, 12.52], [5.798, 6.813, 7.258], [8.858, 5.481, 10.41], [4.536, 1.378, 9.081], [9.944, 0.983, 7.374], [3.575, 8.362, 7.706], [7.074, 5.453, 12.659], [6.461, 5.6, 6.429], [9.234, 0.507, 13.536], [6.073, 9.755, 7.099], [2.978, 7.494, 12.895], [9.519, 5.755, 8.993], [6.605, 8.215, 6.947], [3.15, 3.108, 7.465], [6.627, 10.364, 8.515], [1.504, 2.949, 9.393], [10.481, 7.232, 7.103], [4.707, 1.88, 23.805], [9.86, 7.065, 18.051], [1.204, 8.602, 25.195], [1.202, 9.855, 23.612], [8.285, 0.496, 20.017], [6.453, 6.017, 24.095], [10.335, 1.64, 18.032], [1.207, 7.13, 23.807], [6.453, 4.642, 25.565], [8.201, 9.857, 23.612], [9.954, 6.019, 24.095], [4.706, 3.35, 25.197], [5.485, 6.863, 17.356], [1.156, 4.355, 21.51], [9.966, 1.712, 20.25], [9.975, 5.768, 21.965], [8.204, 7.133, 23.805], [2.811, 1.548, 18.115], [4.689, 2.72, 20.054], [1.207, 4.604, 23.615], [8.132, 8.221, 19.992], [6.398, 8.426, 21.753], [2.958, 7.021, 20.343], [1.21, 9.58, 21.511], [2.856, 1.837, 20.258], [2.956, 2.202, 25.622], [2.954, 4.643, 25.573], [1.186, 10.989, 20.102], [8.23, 4.362, 21.478], [9.949, 2.204, 25.622], [2.956, 7.454, 25.623], [6.532, 3.226, 21.67], [8.208, 5.772, 20.073], [6.421, 6.944, 20.349], [1.168, 8.139, 20.073], [6.454, 9.894, 25.57], [8.205, 1.885, 23.796], [4.704, 7.132, 23.803], [1.214, 3.031, 19.81], [9.952, 0.768, 24.096], [4.719, 4.241, 21.505], [6.453, 7.451, 25.622], [9.954, 7.453, 25.621], [4.71, 9.856, 23.61], [4.701, 4.605, 23.614], [2.954, 0.768, 24.095], [3.025, 8.519, 21.723], [9.954, 3.198, 21.684], [1.203, 1.88, 23.812], [4.775, 9.606, 21.363], [4.706, 8.601, 25.195], [9.943, 0.514, 21.958], [2.954, 9.894, 25.564], [8.204, 3.352, 25.191], [6.561, 1.759, 20.204], [6.426, 0.503, 21.901], [8.204, 4.609, 23.609], [6.459, 2.2, 25.62], [8.203, 8.602, 25.196], [9.953, 4.645, 25.566], [6.456, 0.765, 24.094], [2.797, 5.768, 21.932], [2.877, 3.244, 21.737], [9.851, 7.12, 20.377], [8.171, 9.629, 21.499], [4.079, 9.277, 17.259], [1.204, 3.353, 25.199], [3.143, 0.525, 21.802], [2.955, 6.015, 24.1], [9.949, 9.895, 25.567], [9.905, 8.518, 21.814], [4.666, 5.656, 20.132], [8.864, 7.918, 16.748], [1.571, 3.874, 16.926], [7.607, 3.548, 17.624], [0.557, 5.264, 17.983], [0.313, 5.941, 12.786], [6.464, 5.728, 21.967], [1.851, 9.57, 13.852], [0.995, 5.658, 19.92], [3.941, 7.525, 17.153], [6.8, 1.863, 18.015], [9.974, 9.072, 16.036], [1.357, 2.116, 17.281], [4.99, 6.194, 13.684], [1.337, 1.332, 15.714], [5.302, 10.665, 19.569], [3.132, 9.7, 11.551], [8.269, 3.023, 19.772], [6.15, 0.25, 15.515], [4.684, 8.107, 19.855], [9.275, 4.252, 17.588], [2.686, 6.742, 18.201], [7.996, 4.872, 14.338], [0.273, 10.45, 14.614], [6.56, 4.669, 18.313], [5.881, 10.462, 17.495], [8.396, 6.664, 15.602]]}, "run_times": ["melt and quench of 2 cells with the learned potential PET-MAD, 64 runs (170 atoms): 1,964 to 9,350 s each on 4 vCPUs (AMD EPYC, Intel Xeon).", "r²SCAN relaxation, 128 runs (170 atoms): 116 to 1,309 s each on 16 vCPUs (AMD EPYC, Intel Xeon).", "HSE06 single point, 4 runs (170 atoms): 805 to 995 s each on 16 vCPUs (Intel Xeon)."]}